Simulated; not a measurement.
{"formula": "CaTb5Al3", "space_group": "P6_3/mcm", "property": "barrier to an atom's migration", "of": {"atom": "Tb", "mechanism": "interstitial", "path": "the easiest that leads in all three directions"}, "method": {"name": "r²SCAN in a supercell, on paths from nudged elastic bands in the learned potential PET-OMat", "program": "Our DFT code, with UPET 0.3.1 and ASE 3.30 for the paths", "known_error": ""}, "notes": ["The barrier is the least energy, above the lowest form of one isolated interstitial, at which the hops that were found join into one network in three directions. The energy to make the interstitial, its binding to other defects, and zero-point motion are left out.", "The supercell has 54 atoms and repeats every 11.3 Å, with the crystal's lattice held. The interstitial is neutral, since the crystal is a metal.", "The potential's own figures and the hops' lengths come from structures that the learned potential PET-OMat relaxed and DFT didn't. The potential was trained on PBE.", "The limiting hop is that of DFT's path, and needn't be the one that sets the potential's own barrier.", "An element's sites are numbered in the order in which the structure lists them.", "The search follows a limited number of forms and hops, and can miss a lower path.", "Fixed settings of the search for hops, unless a run says otherwise: BFGS relaxes the defect's forms to 0.015 eV/Å or for 150 steps, whichever comes first. Each hop is first relaxed halfway along, in up to 5 of the roomiest ways past the atoms in between. Only hops that may bear on a barrier, and a few more, get a band, by one of those ways. Another way gets one only if its middle lies below that band's top, so a lower way can be missed. A band starts with 5 to 9 images between its ends, and has springs of 1 eV/Å² and the improved tangent. FIRE moves it to 0.3 eV/Å or for 25 steps, and then, with its top image climbing and looser limits for the others, to 0.04 eV/Å or for 80 steps. A band that passes a resting place is split there. A top image that hasn't settled is then moved on its own, by BFGS. A hop is given up if its ends relax to other places, if over 0.12 eV/Å is left on its top image, or if an atom jumps over 2.2 Å between images. In a larger cell BFGS relaxes each form and saddle to 0.01 eV/Å or for 110 steps, with a saddle kept from moving along its unstable mode, or along its band if none is found. It counts as lost there if its fastest atom's distance to one of its 4 nearest neighbours changes by over 0.3 Å. Any band still running 120 minutes into the search is stopped, and so is any relaxation at 180 minutes.", "Fixed settings of the denser bands in PET-OMat: up to 12 hops that still have no saddle, and may decide the easiest path or the barrier that was asked for, get such bands from two starts, and keep the lower. Those have 7 to 35 images between their ends, whatever number the run has set, and springs of 5 eV/Å². FIRE moves them whole for up to 250 steps, and only then do their top images climb, by BFGS. They are given up 220 minutes into the search, and in this potential the search's other two limits on time are 180 minutes longer than usual.", "Fixed settings of DFT's correction of a hop: it takes up to 10 quasi-Newton steps, which start from the potential's force constants and move no atom over 0.2 Å. They end once the next is predicted to change the energy by under 0.02 eV, or 0.06 after the last that is allowed, and that change is added. A saddle whose first forces reach 0.15 eV/Å (rms) is also tested by a step off it, if any step is left.", "The remaining notes are on the crystal's structure and ground state.", "Tb is calculated as trivalent, with its 4f electrons held in the core, so their moment and levels are left out. Its PAW file is pslibrary's, regenerated with an added f projector that was set by agreement with VASP."], "caution": "Some of these results are doubtful; see the notes after them.", "structure": {"cell": {"a": 9.113, "c": 6.673}, "sites": [["Ca", "2b", 0, 0, 0], ["Tb", "4d", "1/3", "2/3", 0], ["Tb", "6g", 0.3314, 0, 0.25], ["Al", "6g", 0.662, 0, 0.25]], "relaxed_in": "r²SCAN", "starting_structure": "a calculated one from the Alexandria database"}, "values": {"barrier_in_all_three_directions_eV": 0.69, "hops_calculated_in_DFT": [{"between": "two like forms of the interstitial", "atoms_move_by_Å": [3.2, 2.74, 1.26, 1.26], "saddle_above_the_lowest_form_eV": 0.56}, {"between": "two like forms of the interstitial", "atoms_move_by_Å": [2.79, 1.26, 1.26], "saddle_above_the_lowest_form_eV": 0.69}, {"between": "two like forms of the interstitial", "atoms_move_by_Å": [2.74, 2.74, 1.26, 1.26], "saddle_above_the_lowest_form_eV": 0.7}], "neighbours_of_the_atom_that_moves_farthest": {"at_the_limiting_saddle": "3 Tb at 2.81 to 3.07 Å and 2 Al at 2.92 Å", "nearest_other_atom_there": "Tb at 3.53 Å"}, "by_the_learned_potential_alone": {"barrier_in_all_three_directions_without_size_correction_eV": 0.32, "energies_along_the_limiting_hop_without_size_correction_eV": [0.0, 0.13, 0.26, 0.34, 0.25, 0.1, 0.0], "limiting_hop_bows_by_Å": 0.9}}, "ground_state": {"method": "r²SCAN", "program": "our DFT code", "energy_above_hull_meV_per_atom": 19, "magnetic_order_without_4f_moments": "none"}, "notes_on_the_results": {"notes": ["As the potential relaxes it in this supercell, without DFT, the interstitial is a pair of Tb atoms 2.76 Å apart, in place of one on a site of Tb2.", "The barrier isn't corrected for the strain between the defect and its periodic copies, which is often worth 0.1 eV. The potential's correction, from a cell of 216 atoms (19.4 Å), wasn't applied, since the potential misses r²SCAN's energy for a form or saddle here by over 0.2 eV. With the larger cell's energies, the potential's own barrier would go from 0.32 to 0.24 eV. No elastic band was run there, and its forms and saddles were only relaxed again, so one of them may have turned into another.", "On the potential's interstitial and saddle, r²SCAN found forces of 0.09 eV/Å (rms). Relaxing them in r²SCAN moved atoms by up to 0.19 Å. That took 1 step for the interstitial and 1 step for the saddle.", "Of 7 candidate hops, the potential has a finished band for 5. The search dropped 1 of the 7 beforehand, for lying over about 5 eV halfway or for sliding to another resting place. Those with no finished band include one in which 4 atoms move, by 3.45, 3.45, 1.26 and 1.26 Å, whose roughly relaxed middle lies at 2.01 eV.", "The easiest path, which crosses the crystal along c, takes 0.56 eV, by a calculation that rests partly on structures which only the potential relaxed.", "In the supercell the potential has 0.32 eV for the saddle that limits its own easiest path, and on the same structures, with no atom moved, a second potential, MACE-MPA-0, has 0.68 eV."]}, "run_times": {"this_property": ["The learned potential PET-OMat, relaxations and nudged elastic bands for an interstitial's hops, then single points of the smaller cell in MACE-MPA-0 (55 atoms, at least 5 paths, minima and saddles relaxed again with 217 atoms): 40 min on 16 vCPUs (AMD EPYC).", "The learned potential PET-OMat, finite-difference Hessian to precondition DFT's steps, 4 runs (55 atoms): 17 to 21 s each on 4 vCPUs (AMD EPYC), summing to 75 s.", "Our DFT code, r²SCAN single point, 8 runs (55 atoms, 50 k-points): 2.4 to 3.7 min each on 16 vCPUs (Intel Xeon), summing to 25 min.", "Together these used 17 vCPU-hours."]}}